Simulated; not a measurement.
{"formula": "C10H13NOS", "space_group": "P-1", "property": "spin–orbit splittings at the band edges", "method": {"name": "r²SCAN with spin–orbit coupling", "program": "dft", "known_error": "In our tests on 11 semiconductors with no atom heavier than tellurium, r²SCAN's split-off energies were typically 5% under the measured ones (in Carrier and Wei, arXiv:cond-mat/0403409), while its gaps are usually too narrow, and its spin splittings have had only one test against measurement (Sakano et al., arXiv:1205.3005)."}, "notes": ["The bands, and so the gap, were made self-consistent with spin–orbit coupling, with no atom moved.", "The crystal has an inversion, which with time reversal keeps every level twofold, so no band's spins are split.", "Coordinates of k are in the reciprocal axes of the conventional cell.", "The remaining notes are on the crystal's structure and ground state.", "In a crystal of molecules, the gap in r²SCAN+rVV10 was typically 35 to 45% narrower than by G₀W₀ in our tests."], "values": {"r²SCAN_gap_without_the_coupling_eV": 3.24, "r²SCAN_gap_with_the_coupling_eV": 3.24, "valence_top_at": "Γ", "conduction_bottom_at": "near k = (0.42, 0.33, −0.17)", "valence_spin_splitting_meV": 0, "valence_spin_splitting_coefficient_α_eV_Å": 0, "conduction_spin_splitting_meV": 0, "conduction_spin_splitting_coefficient_α_eV_Å": 0}, "structure": {"cell": {"a": 5.792, "b": 7.112, "c": 11.946, "alpha": 87.86, "beta": 82.83, "gamma": 82.53}, "sites": [["C", "2i", 0.0322, 0.108, 0.2492], ["C", "2i", 0.0922, 0.7899, 0.5589], ["C", "2i", 0.1149, 0.2918, 0.4365], ["C", "2i", 0.1283, 0.8844, 0.6545], ["C", "2i", 0.2189, 0.4718, 0.8655], ["C", "2i", 0.2371, 0.1942, 0.2451], ["C", "2i", 0.2186, 0.3465, 0.7668], ["C", "2i", 0.2783, 0.2861, 0.3407], ["C", "2i", 0.2715, 0.7736, 0.4566], ["C", "2i", 0.4319, 0.7283, 0.8975], ["H", "2i", 0.0019, 0.9613, 0.8253], ["H", "2i", 0.0543, 0.5647, 0.8836], ["H", "2i", 0.0729, 0.2627, 0.7834], ["H", "2i", 0.1502, 0.3626, 0.5103], ["H", "2i", 0.1973, 0.733, 0.3829], ["H", "2i", 0.1948, 0.433, 0.6906], ["H", "2i", 0.2569, 0.3913, 0.942], ["H", "2i", 0.2855, 0.9528, 0.6537], ["H", "2i", 0.343, 0.9074, 0.437], ["H", "2i", 0.3647, 0.0677, 0.0933], ["H", "2i", 0.4193, 0.6659, 0.4702], ["H", "2i", 0.3825, 0.2508, 0.7528], ["H", "2i", 0.4359, 0.3518, 0.3409], ["O", "2i", 0.4053, 0.588, 0.8331], ["N", "2i", 0.3913, 0.1737, 0.1442], ["S", "2i", 0.2665, 0.7836, 0.02]], "relaxed_in": "r²SCAN+rVV10", "starting_structure": "a measured one from the Crystallography Open Database"}, "ground_state": {"method": "r²SCAN+rVV10", "program": "dft", "energy_above_hull_meV_per_atom": 145, "magnetic_order": "none"}, "notes_on_the_results": {"notes": ["Without the coupling, neither edge is a threefold level that lies clear of the other bands, so no split-off energy is given.", "The remaining notes are on the crystal's structure and ground state.", "Its volume ends 7% smaller than in the measured structure from which it began. The calculation leaves out thermal and zero-point expansion."]}, "run_times": {"this_property": ["r²SCAN single point, 2 runs (52 atoms): 5 s (24 k-points) and 10 s (96 k-points) on 16 vCPUs (AMD EPYC).", "r²SCAN single point with band energies, 3 runs (52 atoms, 24 k-points): from 5 s (bands at 15 k-points) to 14 s (bands at 81 k-points) on 16 vCPUs (AMD EPYC), summing to 28 s.", "r²SCAN+SOC single point with band energies (52 atoms, 24 k-points, with a search for the band edges over many further k-points): 13 s on 16 vCPUs (AMD EPYC).", "Together these used 15 vCPU-minutes."]}}